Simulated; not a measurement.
{"formula": "Y6IrO12", "space_group": "R-3", "property": "electric field gradients and quadrupole couplings", "method": {"name": "r²SCAN", "program": "dft", "known_error": "These runs use the DFT code's usual PAW data, as the ground state did."}, "notes": ["The gradients are for atoms at rest. Vzz is the tensor's principal value of largest size. A coupling is the size of eQVzz/h, for the isotope's tabulated quadrupole moment Q (Stone, IAEA, INDC(NDS)-0833, 2021). A site's number counts its element's sites in the structure's order.", "Spin–orbit coupling is left out, which can move the gradients at and beside Ir. In our tests it moved some heavy elements' by next to nothing, and Bi's in Bi₂Se₃ by over half.", "The gradients are those of the magnetic state, whose order, uneven filling of the orbitals or slight distortion can give a site a gradient or an asymmetry that the structure's symmetry forbids. Where it makes a site's atoms differ, the largest is given. An NQR line leaves out the hyperfine field of that order, which would split it.", "The gradient at Ir depends on how its open d shell is filled, which spin–orbit coupling, left out here, can change. In our tests on four salts of Fe with nearly degenerate d orbitals, the splittings were mostly 1.6 to 3 times too large.", "The remaining notes are on the crystal's structure and ground state.", "With spin–orbit coupling a gap in r²SCAN is usually too narrow, so it needn't be nearer the real one than the gap without.", "The magnetic orders were compared without spin–orbit coupling, which is strong on Ir, and can change which is lowest.", "r²SCAN can choose the wrong magnetic order, or give one to a crystal that really has none."], "caution": "Some of these results are doubtful; see the notes after them.", "values": {"sites": {"Y": {"Vzz_1e21_V_per_m2": -13.0, "asymmetry": 0.36}, "Ir": {"Vzz_1e21_V_per_m2": 8.49, "asymmetry": 0.01, "Vzz_axis": "along c", "isotope": "191Ir", "quadrupole_coupling_size_MHz": 167, "highest_NQR_line_MHz": 83.7}, "O1": {"Vzz_1e21_V_per_m2": 2.53, "asymmetry": 0.88, "isotope": "17O", "quadrupole_coupling_size_MHz": 1.56, "highest_NQR_line_MHz": 0.422}, "O2": {"Vzz_1e21_V_per_m2": 7.41, "asymmetry": 0.12, "isotope": "17O", "quadrupole_coupling_size_MHz": 4.58, "highest_NQR_line_MHz": 1.37}}}, "structure": {"cell": {"a": 9.756, "c": 9.324}, "sites": [["Y", "18f", 0.0427, 0.2547, 0.6443], ["Ir", "3a", 0, 0, 0], ["O", "18f", 0.0325, 0.2241, 0.401], ["O", "18f", 0.0413, 0.1859, 0.8892]], "relaxed_in": "r²SCAN", "starting_structure": "a calculated one from the Alexandria database"}, "ground_state": {"method": "r²SCAN", "program": "dft", "energy_above_hull_meV_per_atom": 0, "magnetic_order": "antiferromagnetic"}, "notes_on_the_results": {"notes": ["By Löwdin's projections in the DFT code, Ir's d orbitals hold 6.50 electrons, and dxy + dx²−y² − (dxz + dyz)/2 − dz² is −0.07, with z along the axis of Vzz. These counts move charge from anions to cations, so they compare only between sites with like neighbours, and to about 0.03 electron. A positive imbalance makes Vzz more positive, but uneven p orbitals, which aren't counted, often outweigh it.", "The gradient at Ir is less sure than the known error says.", "Where the asymmetry is near 1, Vzz's sign and axis say little.", "The remaining notes are on the crystal's structure and ground state.", "The ground state's band edges weren't searched for again with spin–orbit coupling, so its gap with that may be too wide.", "Without a U, the gap in r²SCAN of a compound with moments on an open d shell can be several times too narrow."]}, "run_times": {"this_property": ["r²SCAN single point with electric field gradients (38 atoms, 80 k-points, spin-polarised): 52 s on 16 vCPUs (Intel Xeon).", "r²SCAN single point (38 atoms, 80 k-points, spin-polarised): 78 s on 16 vCPUs (Intel Xeon).", "Together these used 35 vCPU-minutes."]}}